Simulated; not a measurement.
{"material": "amorphous TiO₂", "defect": "Ca in place of Ti", "method": "These results are calculated by density functional theory, in the hybrid HSE06 unless a key names another functional. The film is modelled by 6 periodic cells, with no surface, which were chosen from 8 for a low energy and a wide gap. First the learned potential PET-MAD-S 1.6 quenched them from the melt at about 50 K/ps, with springs to keep hot anions from pairing. r²SCAN then aged each by keeping whichever of over 100 local disturbances lowered it, and r²SCAN+rVV10 relaxed it to zero stress. Plain r²SCAN then relaxed its atoms once more. Each site is a random Ti atom of a cell. The film only relaxes about the defect, and isn't melted or annealed with it, so an impurity that was there during growth may be bonded otherwise. Our plane-wave PAW DFT code relaxed each charge at fixed volume and spin, first in r²SCAN (500 eV) from distorted starts and from the neighbouring charges' structures, and then in HSE06 (450 eV) from the best of those, at Γ. Spin–orbit coupling and zero-point motion are left out. Charged cells have Kumagai and Oba's correction, and vertical levels that of Gake et al., both in our own code, with the film's dielectric constants from perturbation theory in r²SCAN, at Γ in one to three of its cells.", "known_error": "In our tests, mostly on vacancies, H and main-group guests in oxides and nitrides, a site's thermodynamic level in HSE06 moved by 0.05 eV in VASP at the same structures (root mean square), by 0.2 in a cell four times as large, and by 0.2 with 60% more starts, which moved a mean of six sites by 0.1. Most hardly moved, and a few by 1 eV or more. Those starts moved HSE06's vertical levels by 0.4 eV, and formation energies in both HSE06 and r²SCAN by 0.2, apart from two sites in Si₃N₄. Where we compared them, HSE06's gaps of such cells lay from about 1.5 eV under measured ones (SiO₂ and AlN) to about 1 over (Nb₂O₅), so whether a level near an edge is in a real film's gap isn't settled.", "check_against_measurements": "In HSE06, eleven vertical levels in amorphous oxides were 0.9 eV from measured absorption, photoemission and detrapping energies (root mean square), which misses our bar of 0.6, though an absorption also has the attraction that these leave out. The error in a change was 1.2 eV, against 2.1 for predicting none. HSE06's thermodynamic levels in two silicate glasses failed against redox potentials in melts: under 80% of pairs were in order, and changes were worse than predicting none. A melt compensates each charge and these cells don't, and the errors follow the defect's charge, by about 1 eV for each unit.", "definitions": "A level is the Fermi level at which two relaxed charges are equal in energy, whatever barrier lies between them. A vertical level keeps the atoms of its first charge, and has no attraction between electron and hole. Each method's edges are its own highest filled and lowest empty levels of the same cell with nothing added. They can be tail states, and they and the film's own traps can lie on the miscoordinated atoms that a fast quench leaves. U is the level at which a charge gains an electron less that at which it loses one. It is given only at sites where every carrier is on or beside the defect, and the spin on the Ca changes in both steps with no bond between anions made or broken, so its mean needn't be the difference of the mean levels. A carrier counts as spread if under about half of it lies in a sphere of 15 atoms' volume. So small a cell can't hold a shallow, hydrogen-like state. A state with no unpaired electron is spin-restricted. Each method has its own state of each charge, which is the lowest that it found, except that one with a spread carrier has to be 0.7 eV lower to count, and one with a carrier trapped elsewhere 0.5 eV. Charges that weren't tried can be lower, as the film itself can trap further carriers. A bond is any contact within 0.45 Å of the covalent radii's sum that no third atom bridges at over 80°. Formation energies have the Fermi level at the method's own valence edge, and exchange atoms with fcc Ca and ω-Ti. They leave out what the glass itself gained, where undoing the defect shows a gain. If the Ca held all the change, its formal valence would be the charge plus 4.", "charges_tried": ["0", "−1", "−2"], "sites": 6, "levels": [{"charges": "0/−1", "above_valence_edge_in_hse06_ev": {"mean": 2.46, "standard_deviation": 0.27, "sites": 6}, "below_conduction_edge_in_hse06_ev": {"mean": 1.78, "standard_deviation": 0.26, "sites": 6}, "above_valence_edge_by_site_in_hse06_ev": [2.6, 2.9, 2.27, 2.17, 2.51, 2.29], "above_valence_edge_where_all_carriers_are_on_or_beside_the_defect_in_hse06_ev": {"mean": 2.39, "standard_deviation": 0.2, "sites": 4}, "above_valence_edge_in_r2scan_ev": {"mean": 1.39, "standard_deviation": 0.19, "sites": 6}, "notes_on_hse06": ["At 4 of the 6 sites the spin changes on the atoms beside the Ca, and hardly on the Ca itself.", "At 1 of the 6 sites a carrier lies mainly on the film's atoms beyond the defect's first neighbours at charge 0, in a trap that the film has anyway or that the defect made.", "At 1 of the 6 sites a carrier lies mainly on the film's atoms beyond the defect's first neighbours at charge −1, in a trap that the film has anyway or that the defect made."]}, {"charges": "−1/−2", "above_valence_edge_in_hse06_ev": {"mean": 1.12, "standard_deviation": 0.28, "sites": 6}, "below_conduction_edge_in_hse06_ev": {"mean": 3.12, "standard_deviation": 0.28, "sites": 6}, "above_valence_edge_by_site_in_hse06_ev": [1.0, 0.84, 1.55, 1.24, 0.85, 1.24], "above_valence_edge_where_all_carriers_are_on_or_beside_the_defect_in_hse06_ev": {"mean": 1.09, "standard_deviation": 0.3, "sites": 5}, "above_valence_edge_in_r2scan_ev": {"mean": 0.51, "standard_deviation": 0.22, "sites": 6}, "notes_on_hse06": ["At 5 of the 6 sites the spin changes on the atoms beside the Ca, and hardly on the Ca itself.", "At 1 of the 6 sites a carrier lies mainly on the film's atoms beyond the defect's first neighbours at charge −1, in a trap that the film has anyway or that the defect made."]}, {"charges": "0/−2", "above_valence_edge_in_hse06_ev": {"mean": 1.79, "standard_deviation": 0.09, "sites": 6}, "below_conduction_edge_in_hse06_ev": {"mean": 2.45, "standard_deviation": 0.07, "sites": 6}, "above_valence_edge_by_site_in_hse06_ev": [1.8, 1.87, 1.91, 1.7, 1.68, 1.77], "above_valence_edge_where_all_carriers_are_on_or_beside_the_defect_in_hse06_ev": {"mean": 1.77, "standard_deviation": 0.09, "sites": 5}, "above_valence_edge_in_r2scan_ev": {"mean": 0.95, "standard_deviation": 0.1, "sites": 6}, "notes_on_hse06": ["At 1 of the 6 sites a carrier lies mainly on the film's atoms beyond the defect's first neighbours at charge 0, in a trap that the film has anyway or that the defect made."]}], "vertical_levels": [{"from_charge": "−1", "to_charge": "−2", "above_valence_edge_in_hse06_ev": {"mean": 2.92, "standard_deviation": 0.28, "sites": 5}, "below_conduction_edge_in_hse06_ev": {"mean": 1.33, "standard_deviation": 0.26, "sites": 5}, "above_valence_edge_by_site_in_hse06_ev": [2.9, 2.91, 3.27, 3.03, 2.51, null], "notes_on_hse06": ["At 1 of the 6 sites there is no value, as a carrier lay away from the defect, the orbital nearest the gap wasn't the defect's, the changed state wasn't found on it, or a calculation failed. The mean leaves such sites out."]}, {"from_charge": "−2", "to_charge": "−1", "above_valence_edge_in_hse06_ev": {"mean": 0.11, "sites": 1}, "below_conduction_edge_in_hse06_ev": {"mean": 4.16, "sites": 1}, "above_valence_edge_by_site_in_hse06_ev": [null, null, 0.11, null, null, null], "notes_on_hse06": ["At 5 of the 6 sites there is no value, as a carrier lay away from the defect, the orbital nearest the gap wasn't the defect's, the changed state wasn't found on it, or a calculation failed. The mean leaves such sites out."]}], "states_in_hse06": [{"charge": "0", "sites_by_where_its_carriers_lie": {"on or beside the defect": 5, "some trapped elsewhere in the film": 1}, "sites_where_it_is_the_lowest_of_the_charges_tried_somewhere_in_the_gap": 6, "sites_by_unpaired_electrons": {"0": 6}, "sites_with_a_new_bond_between_anions": {"O–O": 6}, "the_guests_spin_and_bonds_are_of": "the 5 of these sites with no carrier elsewhere", "bonds_of_the_added_Ca": {"O": {"mean_number": 6.4, "mean_length_angstrom": 2.33}}, "formation_energy_in_r2scan_ev": {"mean": 3.58, "standard_deviation": 0.61, "sites": 6}}, {"charge": "−1", "sites_by_where_its_carriers_lie": {"on or beside the defect": 5, "some trapped elsewhere in the film": 1}, "sites_where_it_is_the_lowest_of_the_charges_tried_somewhere_in_the_gap": 0, "sites_by_unpaired_electrons": {"1": 6}, "sites_by_element_with_most_spin": {"O": 6}, "the_guests_spin_and_bonds_are_of": "the 5 of these sites with no carrier elsewhere", "spin_on_the_added_Ca_where_the_state_has_unpaired_electrons": {"mean": 0.0, "standard_deviation": 0.0, "sites": 5}, "bonds_of_the_added_Ca": {"O": {"mean_number": 6.0, "mean_length_angstrom": 2.34}}, "formation_energy_in_r2scan_ev": {"mean": 4.97, "standard_deviation": 0.54, "sites": 6}}, {"charge": "−2", "sites_where_it_is_the_lowest_of_the_charges_tried_somewhere_in_the_gap": 6, "sites_by_unpaired_electrons": {"0": 6}, "bonds_of_the_added_Ca": {"O": {"mean_number": 6.2, "mean_length_angstrom": 2.36}}, "formation_energy_in_r2scan_ev": {"mean": 5.48, "standard_deviation": 0.56, "sites": 6}}], "film": {"cells": 6, "atoms_in_a_cell": {"O": 72, "Ti": 36}, "atoms_of_all_its_cells_by_number_of_bonds_in_r2scan": {"O": {"2": 92, "3": 292, "4": 48}, "Ti": {"4": 3, "5": 57, "6": 137, "7": 19}}, "density_in_r2scan_rvv10_g_per_cm3": 3.85, "static_dielectric_constant_in_r2scan": 33.0, "electronic_dielectric_constant_in_r2scan": 5.6, "gap_in_hse06_ev": 4.24, "gap_in_r2scan_ev": 2.98, "cells_found_to_trap_one_hole_stably_with_nothing_added_in_hse06": "6 of 6", "level_of_that_hole_above_valence_edge_in_hse06_ev": {"mean": 1.12, "standard_deviation": 0.08, "sites": 6}, "cells_found_to_trap_one_electron_stably_with_nothing_added_in_hse06": "6 of 6", "level_of_that_electron_above_valence_edge_in_hse06_ev": {"mean": 3.54, "standard_deviation": 0.08, "sites": 6}}, "run_times": ["a batch of r²SCAN relaxations in our DFT code, 117 runs (108 atoms): 12 to 699 s each on 16 vCPUs (AMD EPYC, Intel Xeon).", "a batch of HSE06 relaxations in our DFT code, 44 runs (108 atoms): 41 to 1,198 s each on 16 vCPUs (AMD EPYC).", "a batch of HSE06 single points in our DFT code, 5 runs (108 atoms): 35 to 195 s each on 16 vCPUs (AMD EPYC)."]}